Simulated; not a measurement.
{"formula": "MgIr2Zn3Si2", "space_group": "P3m1", "property": "Mössbauer parameters", "of": {"nucleus": "193Ir"}, "method": {"name": "r²SCAN", "program": "dft", "known_error": "These runs use's own PAW data, which differ from the ground state's."}, "notes": ["Spin–orbit coupling is left out, which can move the gradients at and beside Ir. In our tests it moved some heavy elements' by next to nothing, and Bi's in Bi₂Se₃ by over half."], "values": {"sites": {"Ir1": {"isomer_shift_mm_per_s": 0.6, "quadrupole_splitting_mm_per_s": -0.75, "Vzz_1e21_V_per_m2": -4.84, "asymmetry": 0, "Vzz_axis": "along c"}, "Ir2": {"isomer_shift_mm_per_s": 0.67, "quadrupole_splitting_mm_per_s": -0.15, "Vzz_1e21_V_per_m2": -1.0, "asymmetry": 0, "Vzz_axis": "along c"}}, "mean_isomer_shift_mm_per_s": 0.63}, "structure": {"cell": {"a": 4.075, "c": 8.384}, "sites": [["Mg", "1a", 0, 0, 0], ["Ir", "1a", 0, 0, 0.3288], ["Ir", "1b", "1/3", "2/3", 0.8216], ["Zn", "1a", 0, 0, 0.6454], ["Zn", "1b", "1/3", "2/3", 0.1592], ["Zn", "1b", "1/3", "2/3", 0.5028], ["Si", "1c", "2/3", "1/3", 0.3219], ["Si", "1c", "2/3", "1/3", 0.8159]], "relaxed_in": "r²SCAN", "starting_structure": "a calculated one from the Open Quantum Materials Database"}, "ground_state": {"method": "r²SCAN", "program": "dft", "energy_above_hull_meV_per_atom": 0, "magnetic_order": "none"}, "notes_on_the_results": {"notes": ["The parameters are for atoms at rest. Velocities are for the γ ray of 73 keV. The splitting has the sign of eQVzz, for the ground level's tabulated quadrupole moment Q of +751 mb (Stone, IAEA, INDC(NDS)-0833, 2021). A site's number counts its element's sites in the structure's order.", "By Löwdin's projections in the DFT code, Ir1's d orbitals hold 8.40 electrons, and dxy + dx²−y² − (dxz + dyz)/2 − dz² is −0.11, with z along the axis of Vzz; Ir2's d orbitals hold 8.41 electrons, and dxy + dx²−y² − (dxz + dyz)/2 − dz² is −0.08, with z along the axis of Vzz. These counts move charge from anions to cations, so they compare only between sites with like neighbours, and to about 0.03 electron. A positive imbalance makes Vzz more positive, but uneven p orbitals, which aren't counted, often outweigh it.", "The isomer shift is against Ir metal, from the density at the nucleus by a straight line that is fitted to the measured shifts of 7 sites. So few sites make the known error itself unsure, and five of them are complex ions, which we calculated in salts of our own choice."]}, "run_times": {"this_property": ["r²SCAN single point with electric field gradients (8 atoms, 4,000 k-points): 81 s on 4 vCPUs (Intel Xeon).", "r²SCAN single point with electric field gradients on a coarser k-mesh as a check (8 atoms, 1,944 k-points): 2.0 min on 4 vCPUs (Intel Xeon).", "r²SCAN single point (8 atoms, 882 k-points): 31 s on 4 vCPUs (AMD EPYC).", "Together these used 16 vCPU-minutes."]}}